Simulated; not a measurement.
{"material": "amorphous SiO₂/largely crystalline HfO₂ with an oxide layer of 50% Ag and 50% Y, at 10.9×10¹⁴ cations/cm²", "family": "thinner and thicker dipole layers between amorphous silica and largely crystalline hafnia", "design": {"dopant": "Ag", "codopant": "Y", "share": 50, "cations": 12}, "added_cations_1e14_per_cm2": {"Ag": 5.44, "Y": 5.44}, "method": "Learned potentials made this structure. NEP89 quenched the two films, and PET-MAD relaxed them, and then, with every mass set to 25 u, melted the middle of the stack at 5000 K, held it at 3200 K for 4.5 ps, cooled it to 1400 K in 9 ps and then to 100 K, and relaxed it. r²SCAN at 500 eV (PAW, Γ point, dipole correction) then relaxed it for up to 12 steps, towards 0.12 eV/Å. Atoms tagged 0 stayed where the potentials put them, and those tagged 2 moved as one body. The undoped stacks' and crystalline oxides' values were calculated beforehand in the DFT code, with the same PAW files. A threshold shift is the vacuum step of a blank, which is the same stack with a layer of HfO₂, less this stack's. The blank's layer has as many cations as this one. What HSE06 adds to the blank is taken from a blank with eight. No cell was tested for whether bonds still join the silica to the hafnia.", "check_against_measurements": "At this dose the method failed its check. With La, Al and Y, mean shifts from the blank were 0.37 V off, where predicting no shift gives 0.29, though the three came out in the measured order. From the stack with no layer, which wasn't the check's zero, they were 0.20 V off. The measured values were interpolated or scaled from other doses, and the other elements and quantities are unchecked at this one. No measured shift was compared for Ag. Measured with Y alone, in other stacks: −0.14 V for 0.1 nm of its oxide, and −0.22 V for 0.7 nm (Zheng et al., IEEE Transactions on Electron Devices, 2022).", "limits": "There is no silicon channel, gate metal or fixed charge, and the layer was put at the interface by hand. The potentials have no explicit long-range electrostatics. PET-MAD's energies favour large dipoles more than r²SCAN's do, so it probably exaggerates differences between layers. The slab's free faces can set its gap. The melt's height is fixed by an assumed volume for each oxide, which the added thickness mostly repeats.", "note": "This is one small glass. Its step scatters from glass to glass by 0.6 to 1.2 V, depending on the layer, so only the mean of many is a prediction. A state's shares are as the DFT code divides it among the atoms, and another division would give other shares.", "zero_of_the_shifts": "The blank only adds HfO₂ to HfO₂, which should shift nothing, yet its vacuum step lies 0.41 ± 0.05 V from that of the stack with no layer, for an unknown cause. So the zero of these shifts is unsure by about that much, and those from the blank were mostly more negative than the measured ones.", "threshold_shift_of_all_cells_V": {"mean": -1.019, "standard_error": 0.088, "cells": 117, "mean_from_the_stack_with_no_layer": -0.579}, "r2SCAN": {"vacuum_step_hafnia_less_silica_eV": 1.58, "slab_gap_eV": 0.971, "highest_filled_state_shares": {"O": 0.42, "Si": 0.01, "Hf": 0.01, "Y": 0.02, "Ag": 0.54}, "lowest_empty_state_shares": {"O": 0.5, "Si": 0.09, "Hf": 0.0, "Y": 0.0, "Ag": 0.41}, "threshold_shift_V": -3.017, "largest_force_left_eV_per_angstrom": 0.089, "dopants": {"Ag": {"effective_coordination_number": 3.11, "oxygen_bond_angstrom": 2.266, "share_of_its_oxygens_on_Si": 0.67, "share_of_its_oxygens_on_Hf": 0.22}, "Y": {"effective_coordination_number": 5.06, "oxygen_bond_angstrom": 2.262, "share_of_its_oxygens_on_Si": 0.41, "share_of_its_oxygens_on_Hf": 0.59}}, "Si_O_Si_bridges": 42, "oxygens_on_one_Si": 12, "O_O_bonds": 0}, "structure_from_the_learned_potentials": {"cell_angstrom": [10.5, 10.5, 30.0], "elements": "O O O O Si O Si O O O O O Si O O Si Si Si O Si Si O O O Si O Si O O Si O O O Si O O O O O Si Si O O Si O O O O O Si Si O O O O O O Si Si O Si O O O Si Si O O Si O O Si O Hf Hf O O O O O O O O O O O O Hf O O Hf Hf O O O Hf Hf O O Hf O Hf Hf O Hf Hf Hf Hf O O Hf O Hf O O O O O O O O O O Hf O O O O Hf Hf Hf Hf O O O O Hf O Hf O O Hf O O Y O Ag Ag O O O O Y O Ag Y Y O O O Ag Ag O Y O Y Ag O", "tags": "010011110010000101000110111100010010000011101100100010111111000110101101212112222211122112221222111211121121112222121111211121222112122222212111111111111111111111111111", "positions_angstrom": [[7.958, 3.794, 7.68], [6.311, 8.766, 10.101], [5.118, 6.359, 5.38], [9.864, 5.05, 6.129], [3.136, 9.17, 9.609], [0.668, 3.05, 9.761], [3.325, 4.15, 11.09], [7.725, 7.935, 12.426], [9.252, 0.925, 7.832], [0.346, 1.408, 5.699], [3.007, 5.699, 11.42], [6.62, 9.999, 7.694], [1.799, 3.466, 8.643], [5.679, 4.941, 7.469], [5.818, 0.955, 5.521], [0.297, 10.25, 11.709], [1.825, 1.175, 6.376], [8.272, 9.19, 13.438], [1.164, 7.209, 6.587], [4.845, 2.131, 6.072], [5.746, 4.946, 5.836], [6.418, 3.724, 9.732], [6.729, 2.375, 12.073], [1.703, 10.051, 6.382], [0.708, 2.858, 11.361], [8.844, 8.781, 14.867], [6.842, 7.557, 11.082], [7.373, 4.876, 11.967], [5.318, 7.782, 7.71], [0.31, 5.913, 7.161], [3.46, 8.271, 6.035], [0.417, 1.376, 11.98], [8.858, 8.914, 8.861], [5.643, 9.071, 8.643], [3.716, 7.725, 10.013], [2.117, 8.838, 8.46], [7.311, 4.863, 5.372], [4.976, 3.59, 5.32], [1.847, 2.175, 7.664], [2.095, 8.552, 6.862], [9.385, 7.513, 9.505], [1.321, 9.553, 12.77], [8.274, 0.778, 10.343], [9.296, 1.217, 6.202], [4.713, 4.081, 16.764], [3.152, 3.813, 9.481], [4.357, 10.012, 8.961], [9.771, 6.56, 8.187], [7.931, 6.805, 10.089], [6.4, 3.652, 8.153], [5.002, 7.804, 6.11], [8.697, 2.614, 5.626], [10.35, 7.273, 10.725], [8.28, 0.032, 5.653], [2.717, 10.024, 10.873], [10.222, 4.095, 16.596], [2.194, 3.274, 11.868], [9.174, 0.048, 9.271], [3.172, 3.98, 16.317], [9.412, 9.918, 12.489], [6.719, 10.214, 6.057], [3.318, 1.574, 5.798], [5.481, 2.404, 7.582], [3.965, 0.026, 13.115], [2.918, 9.56, 12.461], [8.514, 4.124, 6.184], [4.772, 3.886, 11.666], [6.064, 8.851, 5.432], [6.384, 3.77, 11.384], [10.364, 5.77, 13.885], [1.253, 4.799, 7.894], [3.92, 7.013, 11.445], [6.041, 2.484, 22.856], [8.703, 9.577, 20.485], [7.505, 2.482, 24.249], [0.601, 8.17, 17.067], [9.994, 4.111, 21.051], [0.787, 5.984, 22.86], [0.788, 9.489, 22.856], [0.79, 2.488, 22.866], [8.763, 9.498, 22.659], [3.552, 7.738, 24.615], [3.762, 1.068, 18.899], [2.309, 2.878, 17.211], [2.017, 9.591, 18.782], [6.358, 4.23, 24.678], [3.515, 9.499, 22.66], [0.915, 7.887, 19.171], [9.9, 0.758, 21.046], [3.55, 4.236, 24.626], [4.928, 7.733, 23.15], [7.51, 5.981, 24.248], [0.238, 0.613, 16.519], [1.113, 7.737, 24.668], [8.766, 2.485, 22.667], [4.922, 0.735, 23.148], [6.156, 4.473, 18.134], [9.353, 2.379, 14.734], [7.446, 0.495, 19.921], [10.172, 0.737, 23.151], [4.818, 0.743, 21.128], [1.069, 4.475, 18.182], [3.395, 9.825, 20.295], [6.363, 7.732, 24.674], [3.448, 6.088, 20.538], [9.203, 2.221, 16.814], [7.51, 9.486, 24.245], [3.835, 2.434, 20.444], [5.085, 9.247, 18.925], [2.43, 7.99, 20.619], [2.26, 5.984, 24.245], [6.037, 9.484, 22.86], [2.258, 2.486, 24.254], [8.798, 4.236, 24.622], [4.756, 5.873, 19.036], [1.106, 0.734, 24.677], [4.477, 0.5, 16.444], [6.855, 6.379, 17.745], [4.887, 7.539, 21.016], [10.33, 2.564, 18.681], [8.797, 0.734, 24.624], [7.525, 3.142, 17.417], [4.477, 4.288, 21.124], [5.954, 7.506, 19.245], [6.355, 0.735, 24.674], [2.16, 1.05, 20.808], [3.548, 0.737, 24.622], [1.109, 4.238, 24.68], [10.175, 7.737, 23.146], [9.608, 9.548, 16.733], [8.933, 5.931, 20.462], [10.174, 4.234, 23.154], [8.101, 0.434, 17.014], [8.765, 5.987, 22.662], [8.802, 7.738, 24.616], [3.517, 5.982, 22.662], [2.259, 9.489, 24.244], [3.515, 2.489, 22.668], [4.922, 4.231, 23.153], [5.683, 2.754, 19.359], [6.039, 5.98, 22.863], [0.623, 2.316, 20.494], [10.135, 7.747, 20.945], [2.122, 3.586, 19.874], [8.579, 1.668, 12.761], [7.23, 10.411, 13.457], [0.457, 6.962, 15.44], [7.448, 6.644, 7.66], [7.447, 4.699, 19.95], [7.664, 7.724, 20.267], [3.437, 8.02, 12.592], [10.047, 5.935, 18.829], [9.309, 5.81, 12.103], [5.522, 6.75, 11.533], [3.582, 1.863, 14.014], [7.53, 2.568, 20.653], [5.879, 0.764, 18.137], [9.621, 9.225, 18.777], [10.066, 3.681, 12.125], [1.97, 6.093, 19.126], [5.754, 0.452, 11.392], [8.77, 5.901, 16.806], [0.126, 10.193, 10.091], [0.556, 3.907, 14.614], [2.186, 5.251, 16.624], [2.484, 0.634, 17.234], [5.798, 0.175, 14.955], [2.838, 3.65, 14.746]]}, "structure_after_r2SCAN": {"cell_angstrom": [10.5, 10.5, 30.0], "elements": "O O O O Si O Si O O O O O Si O O Si Si Si O Si Si O O O Si O Si O O Si O O O Si O O O O O Si Si O O Si O O O O O Si Si O O O O O O Si Si O Si O O O Si Si O O Si O O Si O Hf Hf O O O O O O O O O O O O Hf O O Hf Hf O O O Hf Hf O O Hf O Hf Hf O Hf Hf Hf Hf O O Hf O Hf O O O O O O O O O O Hf O O O O Hf Hf Hf Hf O O O O Hf O Hf O O Hf O O Y O Ag Ag O O O O Y O Ag Y Y O O O Ag Ag O Y O Y Ag O", "tags": "010011110010000101000110111100010010000011101100100010111111000110101101212112222211122112221222111211121121112222121111211121222112122222212111111111111111111111111111", "positions_angstrom": [[7.958, 3.794, 7.68], [6.295, 8.716, 10.072], [5.118, 6.359, 5.38], [9.864, 5.05, 6.129], [3.134, 9.169, 9.612], [0.661, 3.028, 9.741], [3.268, 4.157, 11.094], [7.654, 7.917, 12.359], [9.252, 0.925, 7.832], [0.346, 1.408, 5.699], [2.921, 5.708, 11.402], [6.62, 9.999, 7.694], [1.799, 3.466, 8.643], [5.679, 4.941, 7.469], [5.818, 0.955, 5.521], [0.204, 10.245, 11.733], [1.825, 1.175, 6.376], [8.097, 9.191, 13.369], [1.164, 7.209, 6.587], [4.845, 2.131, 6.072], [5.746, 4.946, 5.836], [6.389, 3.762, 9.718], [6.668, 2.415, 12.019], [1.703, 10.051, 6.382], [0.661, 2.839, 11.355], [8.518, 8.764, 14.832], [6.792, 7.484, 11.044], [7.298, 4.957, 11.92], [5.318, 7.782, 7.71], [0.31, 5.913, 7.161], [3.46, 8.271, 6.035], [0.346, 1.364, 11.983], [8.858, 8.914, 8.861], [5.643, 9.071, 8.643], [3.684, 7.713, 9.994], [2.117, 8.838, 8.46], [7.311, 4.863, 5.372], [4.976, 3.59, 5.32], [1.847, 2.175, 7.664], [2.095, 8.552, 6.862], [9.366, 7.512, 9.505], [1.253, 9.533, 12.748], [8.218, 0.777, 10.31], [9.296, 1.217, 6.202], [4.132, 3.971, 16.87], [3.146, 3.832, 9.467], [4.357, 10.012, 8.961], [9.771, 6.56, 8.187], [7.91, 6.779, 10.029], [6.4, 3.652, 8.153], [5.002, 7.804, 6.11], [8.697, 2.614, 5.626], [10.33, 7.287, 10.721], [8.28, 0.032, 5.653], [2.672, 10.021, 10.85], [9.598, 4.174, 16.594], [2.16, 3.236, 11.823], [9.149, 0.045, 9.279], [2.65, 3.947, 16.275], [9.325, 9.902, 12.51], [6.719, 10.214, 6.057], [3.318, 1.574, 5.798], [5.481, 2.404, 7.582], [3.83, 0.12, 13.085], [2.851, 9.584, 12.449], [8.514, 4.124, 6.184], [4.727, 3.942, 11.647], [6.064, 8.851, 5.432], [6.33, 3.822, 11.372], [10.23, 5.738, 13.852], [1.253, 4.799, 7.894], [3.857, 7.009, 11.439], [5.411, 2.561, 22.74], [8.106, 9.632, 20.39], [6.876, 2.558, 24.133], [0.111, 8.226, 17.014], [9.4, 4.176, 20.922], [0.158, 6.061, 22.743], [0.158, 9.565, 22.74], [0.16, 2.564, 22.75], [8.134, 9.574, 22.542], [2.922, 7.815, 24.499], [3.234, 1.223, 18.711], [1.603, 2.809, 16.88], [1.536, 9.617, 18.677], [5.728, 4.306, 24.562], [2.885, 9.575, 22.544], [0.366, 7.964, 19.114], [9.258, 0.875, 20.92], [2.92, 4.313, 24.51], [4.298, 7.809, 23.033], [6.88, 6.058, 24.132], [-0.264, 0.662, 16.523], [0.483, 7.814, 24.552], [8.136, 2.562, 22.551], [4.292, 0.811, 23.032], [5.635, 4.526, 18.13], [9.01, 2.397, 14.692], [6.886, 0.514, 19.738], [9.542, 0.814, 23.035], [4.212, 0.766, 21.0], [0.446, 4.567, 18.15], [2.874, 9.823, 20.211], [5.733, 7.809, 24.558], [2.892, 6.178, 20.436], [8.676, 2.261, 16.784], [6.88, 9.562, 24.129], [3.332, 2.484, 20.317], [4.515, 9.335, 18.752], [1.807, 8.055, 20.576], [1.63, 6.061, 24.129], [5.407, 9.56, 22.743], [1.629, 2.562, 24.137], [8.168, 4.313, 24.506], [4.219, 5.949, 18.942], [0.476, 0.811, 24.561], [4.028, 0.512, 16.239], [6.3, 6.423, 17.61], [4.273, 7.703, 20.857], [9.608, 2.595, 18.686], [8.167, 0.81, 24.507], [6.963, 3.105, 17.419], [3.81, 4.378, 20.994], [5.378, 7.599, 19.082], [5.725, 0.811, 24.558], [1.6, 1.061, 20.661], [2.918, 0.814, 24.506], [0.48, 4.315, 24.564], [9.545, 7.814, 23.03], [9.124, 9.604, 16.706], [8.36, 6.034, 20.376], [9.544, 4.31, 23.038], [7.578, 0.458, 16.867], [8.135, 6.064, 22.546], [8.172, 7.815, 24.499], [2.888, 6.059, 22.546], [1.629, 9.566, 24.127], [2.885, 2.566, 22.551], [4.292, 4.307, 23.037], [5.221, 2.807, 19.374], [5.409, 6.057, 22.747], [0.119, 2.338, 20.428], [9.522, 7.817, 20.856], [1.548, 3.565, 19.647], [8.471, 1.66, 12.73], [7.059, 10.41, 13.332], [0.141, 7.02, 15.387], [7.433, 6.63, 7.679], [6.902, 4.798, 19.835], [7.073, 7.797, 20.118], [3.398, 8.048, 12.566], [9.486, 6.032, 18.741], [9.286, 5.784, 12.07], [5.451, 6.72, 11.49], [3.455, 1.906, 14.283], [7.326, 2.626, 20.348], [5.348, 0.894, 18.035], [9.118, 9.301, 18.726], [9.984, 3.659, 12.057], [1.409, 6.153, 19.052], [5.516, 0.527, 11.518], [8.273, 6.217, 16.651], [0.082, 10.189, 10.106], [0.234, 3.89, 14.773], [1.641, 5.21, 16.601], [2.015, 0.591, 17.102], [5.624, 0.108, 14.958], [2.508, 3.779, 14.655]]}, "run_times": ["melt and quench of 2 cells with the learned potential PET-MAD, 64 runs (168 atoms): 2,908 to 5,626 s each on 4 vCPUs (AMD EPYC, Intel Xeon).", "r²SCAN relaxation, 120 runs (168 atoms): 112 to 866 s each on 16 vCPUs (AMD EPYC, Intel Xeon).", "HSE06 single point, 4 runs (168 atoms): 666 to 1,757 s each on 16 vCPUs (AMD EPYC, Intel Xeon)."]}